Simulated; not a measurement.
{"formula": "BaZr0.905Sn0.095O3", "space_group": "Pm-3m", "property": "random alloy", "of": {"alloy": "BaZr1-xSnxO3", "x": 0.095}, "method": {"name": "r²SCAN on a special quasirandom cell of 105 atoms, at 0 K and without the entropy of mixing; the gap is HSE06's without spin–orbit coupling, self-consistent on one k-point, plus what a dense mesh adds in the end members, and with degenerate band edges averaged", "program": "The DFT code, and icet 4.0 for the arrangement", "known_error": "In our tests on seven alloys with a gap and no moments, whose interaction parameters were between 0 and 0.25 eV, those lay 0.03 eV from measured or fitted values on average, usually above."}, "notes": ["In our tests two codes' mixing energies differed by up to 1.3 meV per atom, which here would be 0.08 eV in the interaction parameter.", "The cell holds only 2 Sn atoms, so it is a rough stand-in for a random alloy.", "The distances are means over each shared site's 6 nearest atoms.", "Our list of phases has no other structure of this formula, so none was compared."], "values": {"band_gap_eV": null, "end_members_gaps_in_this_structure_eV": {"BaZrO3": 4.69, "BaSnO3": 2.51}, "mixing_energy_meV_per_atom": -4.9, "interaction_parameter_eV_per_shared_site": -0.285, "formation_energy_eV_per_atom": -3.493, "density_g_per_cm3": 6.27, "volume_Å3_per_atom": 14.79, "volume_above_vegards_law_percent": 0.0, "mean_nearest_neighbour_distances_Å": {"Zr–O": 2.1, "Sn–O": 2.08}}, "structure": {"cell": {"a": 4.198}, "sites": [["Ba", "1a", 0, 0, 0], [{"Zr": 0.905, "Sn": 0.095}, "1b", 0.5, 0.5, 0.5], ["O", "3c", 0, 0.5, 0.5]], "relaxed_in": "r²SCAN", "starting_structure": "one between the relaxed BaZrO3 and BaSnO3, both begun in the structure of BaZrO3, which is a measured one from the Crystallography Open Database"}, "ground_state": {"method": "r²SCAN", "program": "dft", "energy_above_hull_meV_per_atom": 0}, "notes_on_the_results": {"notes": ["Its gap in HSE06 has no value. Taken as they stand, this cell's levels give 4.84 eV, but that is 0.4 eV above the line between the end members' gaps, and so small a cell probably lacks the clusters that would narrow it.", "Among measured and predicted phases the hull is of BaZrO3 (Pm-3m) and Ba2ZrSnO6 (Fm-3m), and lies 5 meV per atom below the end members in this structure, from which the mixing energy is taken.", "The structure is the supercell's average, in BaZrO3's symmetry, and the atoms lie up to 0.02 Å from its sites. A learned potential took the relaxation's first steps, and DFT finished it.", "The formation energy is relative to bcc Ba, ω-Zr (lower in r²SCAN than its usual form), grey Sn and O₂ molecules."]}, "run_times": {"this_property": ["r²SCAN single point, 6 runs (5 atoms): from 3 s (500 k-points) to 8 s (168 k-points) on 4 vCPUs (AMD EPYC), summing to 33 s.", "r²SCAN relaxation, 2 runs (5 atoms, 128 k-points, 4 steps): 3 to 6 s each on 4 vCPUs (AMD EPYC).", "r²SCAN relaxation (105 atoms, 2×2×2 k-mesh, 4 steps): 64 s on 16 vCPUs (AMD EPYC).", "r²SCAN single point with band energies, 6 runs (5 atoms): from 2 s (128 k-points, bands at 4 k-points) to 9 s (128 k-points, bands at 49 k-points) on 4 vCPUs, summing to 30 s.", "r²SCAN single point with band energies (105 atoms, 1 k-point, bands at 2 k-points): 20 s on 16 vCPUs (AMD EPYC).", "The learned potential PET-MAD, first guess at the structure, which DFT may not use (5 atoms): 15 s on 4 vCPUs (AMD EPYC).", "The learned potential PET-MAD, relaxations of the shaken end members, with the choice of their supercell (105 atoms): 60 s on 4 vCPUs (Intel Xeon).", "HSE06 single point with band energies, 4 runs (5 atoms, bands at 2 k-points): from 7 s (5×5×5 k-mesh) to 12 s (21 k-points) on 16 vCPUs (AMD EPYC), summing to 37 s.", "icet and the learned potential PET-MAD, search for a special quasirandom structure, and its relaxation to start DFT from (105 atoms): 25 s on 4 vCPUs (Intel Xeon).", "r²SCAN+SOC single point with band energies, 2 runs (5 atoms, 21 k-points, bands at 2 k-points): 6 to 8 s each on 4 vCPUs (AMD EPYC).", "r²SCAN+SOC single point with band energies (105 atoms, 1 k-point, bands at 2 k-points): 2.5 min on 16 vCPUs (AMD EPYC).", "HSE06 single point with unfolded bands (105 atoms, 1 k-point, bands at 2 k-points): 17 min on 16 vCPUs (AMD EPYC).", "Together these used 6.0 vCPU-hours.", "Its runs, timed or not, include those on its pure end members."]}}